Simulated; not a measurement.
{"title": "Selective deposition: binding and first reactions of MoF₆ [molybdenum hexafluoride] on β-Si₃N₄(0001) with 6.0 Cl and 6.0 NH per nm²", "notation": "A star marks what is bound to the surface.", "series": [{"series": "Selective deposition: MoF₆ [molybdenum hexafluoride] on each surface", "what_changes": "the surface"}, {"series": "Selective deposition: each precursor on β-Si₃N₄(0001) with 6.0 Cl and 6.0 NH per nm²", "what_changes": "the precursor"}], "method": {"slab": "The slab was cut from the bulk crystal, with five atomic planes. Its lowest layers are held at the bulk's places, and their cut bonds are capped with H. Its top was annealed with the learned potential PET-MAD-S 1.6, and r²SCAN+rVV10 then chose among several forms. For this record DFT relaxed all but the 60 held atoms of the slab's 141 (Si₄₅N₆₀H₂₇Cl₉), in a periodic cell of 13.16 by 13.16 Å at 120° (1.50 nm²) that is 27.5 Å high.", "dft": "Plane-wave PAW DFT, with a cutoff of 570 eV (around which the plane waves fade out), the Γ point alone, Gaussian smearing of 0.01 eV and a dipole correction. Each gas is one molecule in a box, at the same cutoff. Structures were converged on r²SCAN+rVV10's own forces, to 0.03 eV/Å unless a doubt says otherwise, by our optimiser, in which a learned potential only chooses the next point. Each energy is then a single point with a search for lower electronic states, magnetic ones included. The values in HSE06-D3(BJ), optB88-vdW and rev-vdW-DF2 are such single points on r²SCAN+rVV10's structures, and not those methods' own minima or saddles. ωB97M-V was run only where r²SCAN+rVV10 gives the slab a gap of over 1.2 eV in all the states concerned.", "search_for_poses": "Poses of the whole molecule were proposed by the learned potential PET-MAD-S 1.6.0 and another learned potential, from 240 starts and by brief heating. DFT relaxed 6 of the lowest. The bound state is the lowest that stayed whole, of those and of the reactions' own starts, and a lower one may exist.", "search_for_reactions": "The sorts of reaction were chosen by rule, from the molecule's groups and the face's sites. Each was searched with the potential PET-MAD (PET-MAD-S 1.6, learned from r²SCAN without spin), with D3(BJ) added, from many docked starts at a few sites of each kind and from the lowest poses, by climbing from half-made bonds and by driving them. A second search with a learned potential proposed further paths. DFT followed the likeliest paths of the likeliest sorts, going by their tops and by how firmly their products are held. A product is its own path's, and a lower one may lie at another site. A saddle has a negative curvature in DFT, and was followed down on both sides. No barrier was searched for between the gas, the bound state and a path's own start. A lower path, or another reaction altogether, may exist.", "warnings": "The optimiser's points go through the program's interface for dynamics, which can warn of a trajectory's energy whenever the search jumps to an unrelated structure. A real change of electronic state at a given structure shows against its single point, and is then listed as a doubt.", "states": "All of these are r²SCAN+rVV10's, unless a key names another method. An atom's number is its place in the cell, and a bonded neighbour is any atom within about 1.3 times the sum of the covalent radii, which at a saddle can be a mere contact. Energies count from the surface before the step, with any arriving gas far away. An imaginary wavenumber is from DFT's curvature along a direction that the optimiser's model gave, so its size is a lower limit. A slab's gap and edges are those of the whole thin slab at its k-points, surface states and underside included, so they aren't the material's own. Where a molecule has no bound empty level, its LUMO is a state of its box. The dipole is the whole cell's, and is positive where its positive end is on top. Lists of vibrations hold the other atoms still, and so can give a smaller imaginary one. Positions are those of the molecule and the atoms that hold it, with the vacuum along +z."}, "known_errors": ["This method's transition states missed our check against measurements: r²SCAN+rVV10 put 18 of 19, mostly of small molecules on silicon and metals, lower against the gas than experiments do, and was off by 0.38 eV on average (76% of their mean size, or 3.7 decades in a rate at 250 °C), and rev-vdW-DF2 by 0.30 eV (59%). A second check judged r²SCAN+rVV10's mean errors by pass marks that we fixed beforehand. Its measurements are mostly of small molecules, and its desorptions mostly of weakly bound ones, near 200 K. The 55 free-energy barriers to desorption from metals were 22% off, mostly too high, which passes, but is no better than guessing one value for all (rev-vdW-DF2 was 30% off, mostly too low, and misses). Without Au and Ag r²SCAN+rVV10's error is 32%, which would miss. The 31 on bare oxides and graphite were 18% off, which passes (rev-vdW-DF2 was 29% off, and misses). The 20 prefactors of desorption were 1.5 decades off, mostly too high, which only just passes, but is no better than guessing one value for all. The 16 free-energy barriers to a first reaction on metals were 26% off, mostly too low, which misses (rev-vdW-DF2 was 26% off, mostly too low, and misses). The 14 free-energy barriers to a layer's decomposition on metals were 51% off, mostly too high, which misses, and is no better than guessing one value for all (rev-vdW-DF2 was 50% off, and misses). The worst was four times too high, in a perfect layer that left its fragments no free site, and 3 more layers gave no value. The 10 chances that a precursor reacts at a collision were 4.2 decades off, too high in 8, which misses, and is no better than guessing one value for all (rev-vdW-DF2 was 4.0 decades off, too high in 8, and misses). About half of those references are our estimates from the dose that saturates a face, whereas the calculation is for its best site. The 12 chances that H₂ or CH₄ reacts at a collision with a metal were 1.6 decades off, too high in 12, which passes (rev-vdW-DF2 was 1.0 decades off, too high in 10, and passes). The 43 full layers' densities were 27% off, which misses. On metals the outcome was right for 42 of 43 molecules that react on heating, and 18 of 27 that leave whole, which misses. Another 5 of its slowest cases hadn't ended. No rate was checked for a precursor of Mo, Ru or Hf, on a native oxide, or for any precursor on a layer.", "In r²SCAN+rVV10, 39 bound states moved by 0.02 eV on average (1% of the binding), and by 0.2 eV at most. The tops of 34 fastest reactions moved by 0.11 eV (11% of the barrier): four were lower by 0.1 to 0.5 eV, and three were higher, the worst by 0.8 and 1.2 eV. Once a slower reaction's top fell by 0.5 eV, which made it the fastest. Both searches share their potentials and their rules for sites, so they can miss the same path.", "Outside the rates, energies are electronic ones, extrapolated to no smearing, with no zero-point, thermal or entropy terms and no spin–orbit coupling. They hold for this slab and coverage, and the slab's size wasn't varied for this case.", "The face is one ideal slab, without steps, defects or impurities other than any that its description names, and it carries one such molecule in each cell.", "These are calculated steps on ideal slabs, and no forecast of whether or where a film grows, even where the methods agree. A rule that we built on such steps called 22 of 50 published cases of selective deposition rightly (44%), where always saying “no selectivity” gets 25."], "binding": {"value": {"quantity": "adsorption energy, which is negative where it binds. With its sign turned it's the barrier to desorption, if none lies in the way of adsorption", "eV": {"r²SCAN+rVV10": -0.25, "HSE06-D3(BJ)": -0.28, "optB88-vdW": -0.3, "rev-vdW-DF2": -0.19}, "agreement": "The slab's 4 methods with dispersion agree on the sign, and span 0.11 eV, or 44% of r²SCAN+rVV10's value."}, "relaxed_poses_above_the_lowest_in_r²SCAN+rVV10_eV": "0.00 (it reacted), 0.02 (it reacted), 0.54, 0.54, 0.54, 0.55. These are the relaxations' own energies, before any search for a lower magnetic state.", "held_by": "no bond or hydrogen bond, going by distances", "shortest_distances_Å": {"its F to the face's Cl": 3.14}, "states": {"the surface alone": {"bonded_neighbours_Å": {"Cl135": "Si87 2.07", "Cl137": "Si89 2.07"}, "bader_charges_e": {"Cl135": -0.79, "Cl137": -0.79}, "gap_eV": {"r²SCAN+rVV10": 4.64, "HSE06-D3(BJ)": 5.04}, "band_edges_from_the_vacuum_eV": {"r²SCAN+rVV10": {"highest_filled": -6.46, "lowest_empty": -1.82}, "HSE06-D3(BJ)": {"highest_filled": -7.08, "lowest_empty": -2.04}}, "dipole_e_Å": -1.1}, "the free molecule": {"bonded_neighbours_Å": {"Mo142": "F147 1.83, F148 1.83, F144 1.83, F146 1.83, F145 1.83, F143 1.83", "F145": "Mo142 1.83", "F146": "Mo142 1.83"}, "bader_charges_e": {"Mo142": 3.25, "F145": -0.54, "F146": -0.54}, "homo_lumo_gap_eV": {"r²SCAN+rVV10": 4.87, "HSE06-D3(BJ)": 6.23}}, "the bound molecule": {"bonded_neighbours_Å": {"Cl135": "Si87 2.07", "Cl137": "Si89 2.07", "Mo142": "F147 1.83, F148 1.83, F143 1.83, F145 1.83, F146 1.83, F144 1.83", "F145": "Mo142 1.83", "F146": "Mo142 1.83"}, "bader_charges_e": {"Cl135": -0.78, "Cl137": -0.78, "Mo142": 3.24, "F145": -0.55, "F146": -0.55, "sum over the atoms from the gas": -0.03}, "gap_eV": {"r²SCAN+rVV10": 0.15, "HSE06-D3(BJ)": 0.91}, "dipole_e_Å": -1.1}}, "vibrations": {"method": "r²SCAN+rVV10, harmonic, with imaginary wavenumbers written as negative", "moving_atoms": "F6Mo", "zero_point_energy_less_the_reactants_eV": 0.01, "wavenumbers_per_cm": [740, 732, 732, 722, 647, 646, 303, 303, 303, 253, 253, 253, 128, 126, 126, 39, 36, 35, 28, 14, 13]}, "positions_Å": "Si87 -5.04 6.02 12.99; Si89 -2.69 0.22 12.99; Cl135 -4.55 5.15 14.79; Cl137 -2.18 1.08 14.79; Mo142 -2.17 3.78 18.03; F143 -2.22 2.26 19.05; F144 -2.13 5.29 16.99; F145 -3.51 3.11 16.97; F146 -0.92 3.00 16.94; F147 -3.42 4.55 19.11; F148 -0.84 4.45 19.08"}, "reactions": [{"sort": "a reaction in which the face's Si–Cl bond parts", "equation": "MoF₆ → MoF₅(Cl)* + F*, with what it took from the face in brackets", "reacting_bonds": {"where_the_path's_search_began": "as in a pose that reacted while it was relaxed", "bonds_to_form": ["F148–Si92"], "bonds_to_break": ["Si92–Cl140"], "pairs_that_the_search_drew_together": ["Mo142–Cl140"], "bonds_free_to_break_or_stay": ["Mo142–F148"]}, "outcome": "One saddle was found on the path.", "doubts": ["Some of these results are doubtful; see the notes after them."], "clusters": "A value “on a cluster” is the slab's in HSE06-D3(BJ), plus the named method's less HSE06-D3(BJ)'s on H6ClF6MoN3Si, which is cut from each structure around the reacting atoms, with H on its 5 cut bonds. A gas is its own cluster. Those runs are the DFT code's, all-electron and scalar-relativistic, with the functionals in x2c-TZVPPall with added diffuse functions, and with no counterpoise correction. CCSD(T) is on restricted Hartree–Fock orbitals, with a frozen core and frozen natural orbitals, in x2c-TZVPPall, and MP2 adds the step to x2c-QZVPPall with diffuse functions, without extrapolating. Whatever the cluster leaves out, such as most of a molecule's binding by dispersion, stays the hybrid's. As a test of the cut, the change from r²SCAN+rVV10 to HSE06-D3(BJ) in the barrier differs by 0.00 eV between cluster and slab, or 0% of that value.", "values": [{"quantity": "barrier, from the bound molecule to the highest saddle", "eV": {"r²SCAN+rVV10": 1.69, "HSE06-D3(BJ)": 1.87, "optB88-vdW": 1.72, "rev-vdW-DF2": 1.74}, "agreement": "The slab's 4 methods with dispersion span 0.18 eV, or 11% of r²SCAN+rVV10's value."}, {"quantity": "energy of the highest saddle, from the reactants apart", "eV": {"r²SCAN+rVV10": 1.43, "HSE06-D3(BJ)": 1.59, "optB88-vdW": 1.42, "rev-vdW-DF2": 1.55, "ωB97M-V on a cluster": 1.54}, "agreement": "The slab's 4 methods with dispersion agree on the sign, and span 0.17 eV, or 12% of r²SCAN+rVV10's value."}, {"quantity": "reaction energy with all the products on the surface, from the reactants apart", "eV": {"r²SCAN+rVV10": -0.72, "HSE06-D3(BJ)": -0.67, "optB88-vdW": -0.78, "rev-vdW-DF2": -0.62, "ωB97M-V on a cluster": -0.61}, "agreement": "The slab's 4 methods with dispersion agree on the sign, and span 0.16 eV, or 22% of r²SCAN+rVV10's value."}], "notes": ["Where two minima follow each other on the path, the saddle between them wasn't located. They can differ in conformation or in bonding.", "CCSD(T) on a cluster gave no energy for the arriving gas. Its T₁ diagnostic of 0.026 is too large for one reference to be trusted."], "states": [{"state": "the path's start", "is": "a minimum", "energy_eV": -0.24, "lengths_Å": {"F148–Si92": 6.05, "Si92–Cl140": 2.07, "Mo142–Cl140": 4.06, "Mo142–F148": 1.83}, "bonded_neighbours_Å": {"Si92": "N105 1.69, N95 1.71, N77 1.73, Cl140 2.07", "Cl140": "Si92 2.07", "Mo142": "F143 1.83, F145 1.83, F148 1.83, F144 1.83, F147 1.83, F146 1.83", "F148": "Mo142 1.83"}, "bader_charges_e": {"Si92": 3.18, "Cl140": -0.78, "Mo142": 3.25, "F148": -0.54, "sum over the atoms from the gas": -0.03}, "gap_eV": {"r²SCAN+rVV10": 0.24, "HSE06-D3(BJ)": 1.03}, "dipole_e_Å": -1.14}, {"state": "intermediate 1", "is": "a minimum", "energy_eV": -0.2, "lengths_Å": {"F148–Si92": 4.07, "Si92–Cl140": 2.07, "Mo142–Cl140": 4.18, "Mo142–F148": 1.83}}, {"state": "the saddle", "is": "a saddle", "energy_eV": 1.43, "lengths_Å": {"F148–Si92": 1.91, "Si92–Cl140": 2.49, "Mo142–Cl140": 2.53, "Mo142–F148": 2.08}, "angles_deg": {"Cl140–Si92–F148": 67, "Mo142–F148–Si92": 135}, "imaginary_wavenumber_per_cm": 96, "bonded_neighbours_Å": {"Si92": "N105 1.69, N95 1.71, N77 1.77, F148 1.91, Cl140 2.49", "Cl140": "Si92 2.49, Mo142 2.53", "Mo142": "F146 1.83, F144 1.83, F145 1.84, F147 1.84, F143 1.85, F148 2.08, Cl140 2.53", "F148": "Si92 1.91, Mo142 2.08"}, "bader_charges_e": {"Si92": 3.16, "Cl140": -0.55, "Mo142": 3.11, "F148": -0.77, "sum over the atoms from the gas": -0.34}, "gap_eV": {"r²SCAN+rVV10": 0.51, "HSE06-D3(BJ)": 1.32}, "dipole_e_Å": -1.27}, {"state": "the path's end", "is": "a minimum", "energy_eV": -0.72, "lengths_Å": {"F148–Si92": 1.59, "Si92–Cl140": 4.69, "Mo142–Cl140": 2.27, "Mo142–F148": 3.47}, "bonded_neighbours_Å": {"Si92": "F148 1.59, N105 1.69, N95 1.71, N77 1.71", "Cl140": "Mo142 2.27", "Mo142": "F146 1.83, F145 1.83, F144 1.83, F143 1.83, F147 1.84, Cl140 2.27", "F148": "Si92 1.59"}, "bader_charges_e": {"Si92": 3.27, "Cl140": -0.39, "Mo142": 3.09, "F148": -0.88, "sum over the atoms from the gas": -0.51}, "gap_eV": {"r²SCAN+rVV10": 0.15, "HSE06-D3(BJ)": 0.93}, "dipole_e_Å": -1.19}], "vibrations_at_its_top": {"method": "r²SCAN+rVV10, harmonic, with imaginary wavenumbers written as negative", "moving_atoms": "HClF6MoSi", "zero_point_energy_less_the_reactants_eV": 0.04, "wavenumbers_per_cm": [3426, 1208, 734, 713, 695, 676, 622, 589, 567, 538, 488, 446, 413, 402, 327, 317, 300, 275, 269, 257, 218, 194, 135, 115, 98, 61, 51, 43, 28, -77]}, "positions_Å": {"the saddle": "N77 6.80 1.39 11.62; Si92 7.75 1.38 13.12; N95 8.74 -0.01 13.13; N105 8.74 2.73 12.88; Cl140 5.99 0.52 14.65; Mo142 7.04 1.53 16.73; F143 5.69 0.40 17.29; F144 8.08 0.03 16.68; F145 6.72 2.10 18.44; F146 6.08 2.97 16.14; F147 8.60 2.42 17.13; F148 8.01 1.91 14.93", "the path's end": "N77 6.79 1.38 11.51; Si92 7.72 1.34 12.95; N95 8.77 0.00 13.09; N105 8.69 2.72 12.92; Cl140 5.21 0.38 16.80; Mo142 7.03 1.42 17.67; F143 7.28 0.07 18.88; F144 8.14 0.56 16.49; F145 5.99 2.30 18.90; F146 6.83 2.83 16.52; F147 8.51 2.26 18.36; F148 6.75 1.31 14.21"}, "notes_on_the_results": {"doubts": ["Its product is a neutral MoClF₅ with no bond to the face, which could desorb. That wasn't calculated, so its rate isn't that of anything's staying, and leaves out any escape before that product falls back."]}}, {"sort": "a swap of its F for the face's Cl", "equation": "Cl* + MoF₆ → F* + MoF₅Cl", "reacting_bonds": {"where_the_path's_search_began": "in place of a Cl atom bonded to one Si", "bonds_to_form": ["Mo142–Cl137", "F144–Si89"], "bonds_to_break": ["Cl137–Si89"], "bonds_free_to_break_or_stay": ["Mo142–F144"]}, "outcome": "One saddle was found on the path.", "clusters": "A value “on a cluster” is the slab's in HSE06-D3(BJ), plus the named method's less HSE06-D3(BJ)'s on H6ClF6MoN3Si, which is cut from each structure around the reacting atoms, with H on its 5 cut bonds. A gas is its own cluster. Those runs are the DFT code's, all-electron and scalar-relativistic, with the functionals in x2c-TZVPPall with added diffuse functions, and with no counterpoise correction. CCSD(T) is on restricted Hartree–Fock orbitals, with a frozen core and frozen natural orbitals, in x2c-TZVPPall, and MP2 adds the step to x2c-QZVPPall with diffuse functions, without extrapolating. Whatever the cluster leaves out, such as most of a molecule's binding by dispersion, stays the hybrid's. As a test of the cut, the change from r²SCAN+rVV10 to HSE06-D3(BJ) in the barrier differs by 0.00 eV between cluster and slab, or 0% of that value.", "values": [{"quantity": "barrier, from the bound molecule to the highest saddle", "eV": {"r²SCAN+rVV10": 1.69, "HSE06-D3(BJ)": 1.88, "optB88-vdW": 1.73, "rev-vdW-DF2": 1.75}, "agreement": "The slab's 4 methods with dispersion span 0.19 eV, or 11% of r²SCAN+rVV10's value."}, {"quantity": "energy of the highest saddle, from the reactants apart", "eV": {"r²SCAN+rVV10": 1.44, "HSE06-D3(BJ)": 1.6, "optB88-vdW": 1.43, "rev-vdW-DF2": 1.56, "ωB97M-V on a cluster": 1.54}, "agreement": "The slab's 4 methods with dispersion agree on the sign, and span 0.17 eV, or 12% of r²SCAN+rVV10's value."}, {"quantity": "reaction energy with all the products on the surface, from the reactants apart", "eV": {"r²SCAN+rVV10": -0.72, "HSE06-D3(BJ)": -0.67, "optB88-vdW": -0.78, "rev-vdW-DF2": -0.62, "ωB97M-V on a cluster": -0.61}, "agreement": "The slab's 4 methods with dispersion agree on the sign, and span 0.16 eV, or 22% of r²SCAN+rVV10's value."}, {"quantity": "reaction energy with the by-product in the gas, from the reactants apart", "eV": {"r²SCAN+rVV10": -0.39, "HSE06-D3(BJ)": -0.26, "optB88-vdW": -0.36, "rev-vdW-DF2": -0.35, "ωB97M-V on a cluster": -0.2}, "agreement": "The slab's 4 methods with dispersion agree on the sign, and span 0.13 eV, or 33% of r²SCAN+rVV10's value."}, {"quantity": "desorption energy of the by-product, which includes the surface's relaxation afterwards, with no barrier searched for", "eV": {"r²SCAN+rVV10": 0.33, "HSE06-D3(BJ)": 0.41, "optB88-vdW": 0.42, "rev-vdW-DF2": 0.27, "ωB97M-V on a cluster": 0.41}, "agreement": "The slab's 4 methods with dispersion agree on the sign, and span 0.15 eV, or 45% of r²SCAN+rVV10's value."}], "notes": ["Where two minima follow each other on the path, the saddle between them wasn't located. They can differ in conformation or in bonding.", "In the potential, 2 of the 22 paths that were found reached the product with no saddle.", "CCSD(T) on a cluster gave no energy for the arriving gas and the leaving gas. Its T₁ diagnostic of 0.026 is too large for one reference to be trusted."], "states": [{"state": "the saddle", "is": "a saddle", "energy_eV": 1.44, "lengths_Å": {"Mo142–Cl137": 2.54, "F144–Si89": 1.91, "Cl137–Si89": 2.5, "Mo142–F144": 2.08}, "angles_deg": {"Si89–Cl137–Mo142": 94, "F144–Mo142–Cl137": 64, "Cl137–Si89–F144": 67, "Mo142–F144–Si89": 135}, "imaginary_wavenumber_per_cm": 110, "bonded_neighbours_Å": {"Si89": "N101 1.69, N95 1.71, N83 1.77, F144 1.91, Cl137 2.50", "Cl137": "Si89 2.50, Mo142 2.54", "Mo142": "F147 1.82, F146 1.83, F143 1.84, F145 1.84, F148 1.85, F144 2.08, Cl137 2.54", "F144": "Si89 1.91, Mo142 2.08"}, "bader_charges_e": {"Si89": 3.15, "Cl137": -0.55, "Mo142": 3.11, "F144": -0.77}, "gap_eV": {"r²SCAN+rVV10": 0.51, "HSE06-D3(BJ)": 1.31}, "dipole_e_Å": -1.27}, {"state": "the path's end", "is": "a minimum", "energy_eV": -0.72, "lengths_Å": {"Mo142–Cl137": 2.27, "F144–Si89": 1.59, "Cl137–Si89": 4.69, "Mo142–F144": 3.48}, "bonded_neighbours_Å": {"Si89": "F144 1.59, N101 1.69, N95 1.71, N83 1.71", "Cl137": "Mo142 2.27", "Mo142": "F146 1.83, F148 1.83, F147 1.83, F143 1.83, F145 1.84, Cl137 2.27", "F144": "Si89 1.59"}, "bader_charges_e": {"Si89": 3.27, "Cl137": -0.39, "Mo142": 3.09, "F144": -0.88}, "gap_eV": {"r²SCAN+rVV10": 0.15, "HSE06-D3(BJ)": 0.94}, "dipole_e_Å": -1.19}, {"state": "the surface after the step", "is": "a minimum", "lengths_Å": {"F144–Si89": 1.59}, "bonded_neighbours_Å": {"Si89": "F144 1.59, N101 1.69, N95 1.71, N83 1.72", "F144": "Si89 1.59"}, "bader_charges_e": {"Si89": 3.27, "F144": -0.88}, "gap_eV": {"r²SCAN+rVV10": 4.65, "HSE06-D3(BJ)": 5.04}, "band_edges_from_the_vacuum_eV": {"r²SCAN+rVV10": {"highest_filled": -6.45, "lowest_empty": -1.8}, "HSE06-D3(BJ)": {"highest_filled": -7.08, "lowest_empty": -2.03}}, "dipole_e_Å": -1.09}]}], "other_sorts_that_were_searched": [{"sort": "exchange of its F with the face's N–H", "equation": "N–H* + MoF₆ → N–MoF₅* + HF", "outcome": "The potential ranked it behind those above, so DFT didn't follow it."}, {"sort": "scission of its Mo–F bond", "equation": "MoF₆ → MoF₅* + F*", "outcome": "The potential ranked it behind those above, so DFT didn't follow it."}], "rates": {"about": "Rates are by transition-state theory, from each named method's energies on r²SCAN+rVV10's structures, with a value for each temperature. The spread is the range of the methods' logarithms. rev-vdW-DF2 and optB88-vdW are close kin, so their agreement shows little. Gases are ideal, with their translation, rigid rotation, symmetry number and spin. Calculated vibrations are r²SCAN+rVV10's harmonic ones, of the whole molecule and of the surface's light atoms that it engages. A small imaginary one counts as real, and any under 50 cm⁻¹ is raised to that. Estimated vibrations come from a rule of ours, which turns a gas's rigid motions into soft vibrations and is fitted to calculated ones, so their prefactors are only typical ones. On 919 calculated states, most of them outside that fit, it misses the free energy's thermal part by 12% on average (about 13-fold in a rate at 280 °C), and by far more with bulky ligands, so it's shifted to match a like calculated state where there is one. Every site is taken to cover 0.2 nm², to match the calculated one, to ignore its neighbours and to trap each molecule that strikes it while it's empty. Desorption follows from that by detailed balance. “At once” marks a constant over kT/h, about 10¹³ s⁻¹, where this theory fails and no spread is given. A reaction's rate is how fast an unreacted site is converted for good, if that were its only reaction. A product can fall back until its by-product leaves, or until a further step uses it up, which is assumed to take a second. Only the time that a site spends unreacted is counted, so a rate can exceed that step's. The rate includes the wait for a molecule, so it can't exceed the collisions, and methods that all reach that limit may still differ on the barrier. Tunnelling, other conformers and a weakly bound molecule's free gliding are left out, so the spread isn't the whole error. These are single steps on an ideal face, and not rates of growth.", "celsius": [150, 250, 350, 450], "gas_pressure_Pa": 10, "log10_collisions_with_a_site_per_second": [4.2, 4.2, 4.2, 4.1], "the_whole_molecule": {"vibrations": "calculated", "entropy_of_adsorption_J_per_mol_K_at_250_C_and_1_bar": -138, "desorption": {"log10_rate_constant_per_second": {"r²SCAN+rVV10": ["at once", "at once", "at once", "at once"], "rev-vdW-DF2": ["at once", "at once", "at once", "at once"], "optB88-vdW": [12.9, "at once", "at once", "at once"], "HSE06-D3(BJ)": ["at once", "at once", "at once", "at once"]}}, "log10_share_of_sites_taken_if_it_did_not_react": {"r²SCAN+rVV10": [-9.3, -9.7, -9.9, -10.0], "rev-vdW-DF2": [-10.0, -10.2, -10.4, -10.5], "optB88-vdW": [-8.6, -9.1, -9.5, -9.7], "HSE06-D3(BJ)": [-8.9, -9.3, -9.6, -9.8], "spread": [1.4, 1.1, 0.9, 0.8]}}, "reactions": [{"equation": "MoF₆ → MoF₅(Cl)* + F*, with what it took from the face in brackets", "vibrations": "calculated", "over_its_transition_state_from_the_bound_molecule": {"log10_prefactor_per_second_at_250_C": 10.9, "arrhenius_activation_energy_eV_at_250_C": {"r²SCAN+rVV10": 1.69, "rev-vdW-DF2": 1.74, "optB88-vdW": 1.72, "HSE06-D3(BJ)": 1.87}, "log10_rate_constant_per_second": {"r²SCAN+rVV10": [-9.2, -5.3, -2.7, -0.8], "rev-vdW-DF2": [-9.8, -5.9, -3.2, -1.2], "optB88-vdW": [-9.6, -5.7, -3.0, -1.1], "HSE06-D3(BJ)": [-11.4, -7.1, -4.2, -2.1], "spread": [2.2, 1.8, 1.5, 1.3]}}, "log10_reverse_rate_constant_per_second": {"r²SCAN+rVV10": [-14.5, -9.6, -6.3, -3.9], "rev-vdW-DF2": [-14.7, -9.7, -6.4, -4.0], "optB88-vdW": [-15.0, -10.0, -6.6, -4.2], "HSE06-D3(BJ)": [-15.8, -10.6, -7.1, -4.6], "spread": [1.3, 1.0, 0.8, 0.7]}, "log10_chance_that_a_colliding_molecule_reacts_before_it_leaves": {"r²SCAN+rVV10": [-22.7, -19.2, -16.8, -15.0], "rev-vdW-DF2": [-24.1, -20.3, -17.7, -15.8], "optB88-vdW": [-22.5, -19.0, -16.6, -14.9], "HSE06-D3(BJ)": [-24.5, -20.7, -18.0, -16.1], "spread": [2.0, 1.7, 1.4, 1.2]}, "log10_rate_per_site_per_second_if_it_were_the_only_reaction": {"r²SCAN+rVV10": [-18.4, -15.0, -12.6, -10.9], "rev-vdW-DF2": [-19.8, -16.1, -13.5, -11.7], "optB88-vdW": [-18.2, -14.8, -12.5, -10.8], "HSE06-D3(BJ)": [-20.3, -16.5, -13.9, -12.0], "spread": [2.1, 1.7, 1.4, 1.2]}}, {"equation": "Cl* + MoF₆ → F* + MoF₅Cl", "vibrations": "calculated and estimated", "over_its_transition_state_from_the_bound_molecule": {"log10_prefactor_per_second_at_250_C": 10.9, "log10_rate_constant_per_second": {"r²SCAN+rVV10": [-9.2, -5.4, -2.7, -0.9], "rev-vdW-DF2": [-9.9, -5.9, -3.2, -1.2], "optB88-vdW": [-9.7, -5.7, -3.1, -1.1], "HSE06-D3(BJ)": [-11.5, -7.2, -4.3, -2.2], "spread": [2.3, 1.8, 1.6, 1.3]}}, "log10_rate_per_site_per_second_if_it_were_the_only_reaction": {"r²SCAN+rVV10": [-18.5, -15.0, -12.6, -10.9], "rev-vdW-DF2": [-19.9, -16.2, -13.6, -11.7], "optB88-vdW": [-18.3, -14.9, -12.5, -10.8], "HSE06-D3(BJ)": [-20.3, -16.5, -13.9, -12.0], "spread": [2.0, 1.6, 1.4, 1.2]}}]}, "notes_on_the_results": {"doubts": ["The crystal's own narrow channels run straight through the slab, to its held back. Its lowest empty level lies at its back."]}, "run_times": ["placing of the adsorbate's starts, by geometry alone: 4 s on 4 vCPUs (Intel Xeon).", "relaxations with a learned potential, and not DFT, 2 runs (148 atoms): 2 to 45 s each on one shared H100.", "anneals by molecular dynamics, and relaxations with a learned potential, and not DFT, 3 runs (141 to 148 atoms): 19 to 82 s each on one shared H100.", "search for poses with the learned potential PET-MAD-S 1.6.0 and D3 (148 atoms): 2,258 s on 16 vCPUs (AMD EPYC).", "r²SCAN+rVV10 relaxation, with the learned potential PET-MAD choosing the steps, 12 runs (141 to 148 atoms): 50 to 613 s each on 16 vCPUs (AMD EPYC, Intel Xeon).", "r²SCAN+rVV10 single point, with a search for lower electronic states, 15 runs (141 to 148 atoms): 57 to 342 s each on 16 vCPUs (AMD EPYC, Intel Xeon).", "r²SCAN+rVV10 relaxation of a molecule in the DFT code, with the learned potential PET-MAD choosing the steps, 2 runs (7 atoms): 28 to 32 s each on 8 vCPUs (AMD EPYC).", "r²SCAN+rVV10 single point of a molecule in the DFT code, with a search for lower electronic states, 2 runs (7 atoms): 32 to 35 s each on 8 vCPUs (AMD EPYC).", "search for the step's paths with the learned potential PET-MAD and D3(BJ), 3 runs (148 atoms): 3,479 to 25,084 s each on 16 vCPUs (AMD EPYC, Intel Xeon).", "first guesses at the step's saddles with the learned potential PET-MAD and D3(BJ), 3 runs (148 atoms): 550 to 943 s each on 16 vCPUs (AMD EPYC).", "searches for saddles and their ends with a learned potential, and not DFT, 9 runs (148 atoms): 15 to 1,148 s each on one shared H100.", "turning groups about their bonds, with no energies, 3 runs: 2 to 3 s each on 4 vCPUs (AMD EPYC, Intel Xeon).", "checks of the proposed structures with the learned potential PET-MAD and D3(BJ), 3 runs (148 atoms): 137 to 285 s each on 8 vCPUs (AMD EPYC, Intel Xeon).", "r²SCAN+rVV10 search for saddles and their ends in the DFT code, with the learned potential PET-MAD choosing the steps, 2 runs (148 atoms): 1,560 to 2,623 s each on 32 vCPUs (Intel Xeon).", "rev-vdW-DF2 single point of a molecule in the DFT code, with a search for lower electronic states, 2 runs (7 atoms): 16 to 22 s each on 8 vCPUs (AMD EPYC).", "optB88-vdW single point of a molecule in the DFT code, with a search for lower electronic states, 2 runs (7 atoms): 19 to 22 s each on 8 vCPUs (AMD EPYC).", "HSE06-D3(BJ) single point of a molecule in the DFT code, with a search for lower electronic states (7 atoms): 9 s on one H200.", "HSE06-D3(BJ) single point of a molecule in the DFT code, with a search for lower electronic states (7 atoms): 31 s on 8 vCPUs (AMD EPYC).", "rev-vdW-DF2 single point, with a search for lower electronic states, 2 runs (141 to 148 atoms): 43 to 195 s each on 16 vCPUs (AMD EPYC, Intel Xeon).", "optB88-vdW single point, with a search for lower electronic states, 2 runs (141 to 148 atoms): 96 to 150 s each on 16 vCPUs (AMD EPYC, Intel Xeon).", "HSE06-D3(BJ) single point, with a search for lower electronic states, 2 runs (141 to 148 atoms): 364 to 465 s each on 16 vCPUs (Intel Xeon).", "rev-vdW-DF2 single points on 4 structures in the DFT code, with a search for lower electronic states (148 atoms): 313 s on 16 vCPUs (AMD EPYC).", "optB88-vdW single points on 4 structures in the DFT code, with a search for lower electronic states (148 atoms): 746 s on 16 vCPUs (Intel Xeon).", "HSE06-D3(BJ) single points on 4 structures in the DFT code, with a search for lower electronic states (148 atoms): 1,237 s on 16 vCPUs (AMD EPYC).", "rev-vdW-DF2 single points on 3 structures in the DFT code, with a search for lower electronic states (148 atoms): 236 s on 16 vCPUs (AMD EPYC).", "optB88-vdW single points on 3 structures in the DFT code, with a search for lower electronic states (148 atoms): 196 s on 16 vCPUs (AMD EPYC).", "HSE06-D3(BJ) single points on 3 structures in the DFT code, with a search for lower electronic states (148 atoms): 725 s on 16 vCPUs (AMD EPYC).", "r²SCAN+rVV10 force constants by finite differences in the DFT code, 7 runs (141 to 148 atoms): 283 to 2,288 s each on 16 vCPUs (AMD EPYC, Intel Xeon).", "r²SCAN+rVV10 force constants by finite differences in the DFT code (7 atoms): 161 s on 8 vCPUs (AMD EPYC).", "single points of a molecule or a capped cluster in HSE06-D3(BJ), ωB97M-V, r²SCAN+rVV10, in a triple-zeta basis, in the DFT code, 11 runs (7 to 18 atoms): 6 to 114 s each on 8 vCPUs (AMD EPYC, Intel Xeon).", "CCSD(T) of a molecule or a capped cluster in a triple-zeta basis, with MP2 in a quadruple-zeta one, in the DFT code, 3 runs (11 atoms): 37 to 123 s each on 8 vCPUs (AMD EPYC, Intel Xeon).", "CCSD(T) of a molecule or a capped cluster in a triple-zeta basis, with MP2 in a quadruple-zeta one, in the DFT code, 2 runs (7 atoms): 37 to 47 s each on 16 vCPUs (AMD EPYC).", "CCSD(T) of a molecule or a capped cluster in a triple-zeta basis, with MP2 in a quadruple-zeta one, in the DFT code, 6 runs (18 atoms): 62 to 196 s each on 32 vCPUs (AMD EPYC, Intel Xeon)."]}